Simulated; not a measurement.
{"property": "migration barrier, by several methods", "host": "CdTe", "host_structure": "zinc-blende", "defect": "interstitial Ar", "charge": 0, "unpaired_electrons": 0, "definition": "The highest point of the lowest path that was found on which the guest can travel without end in at least one direction, counted from the defect's lowest form (a form is a relaxed local minimum), at a fixed charge and spin. As for diffusion in equilibrium, the path needn't pass through that form, though a guest that starts there has to get out of it first. The guest may take a host atom's site while that atom stays beside it (within 3.3 Å for the lowest form, unless the path has a lower one, and about 4.7 Å on the way, or 0.3 Å more in the larger cell). It leaves out the energy to form the defect, and any trapping at others. That path is r²SCAN's, for travel in all three dimensions. Only this charge was tried. It needn't be the stable one at a given Fermi level.", "in_every_method": "The structures are r²SCAN's, in fixed supercells on the host's r²SCAN lattice, and the other methods' values are at those. A method shares the doubts of those that it builds on. There is no zero-point, thermal or spin–orbit term, and the two functionals have no added dispersion term. The values are for supercells with no spin polarisation, and a state with opposite moments on two parts of the defect can be lower.", "check_against_measurements": "Only the two functionals were set against measurements of anything like this defect. The search can miss a lower form or path, which no later method would mend, and a measured barrier can include trapping or be along a harder direction.", "methods": [{"method": "r²SCAN", "program": "dft", "how": "Plane-wave PAW DFT, on the host's r²SCAN lattice, with the supercell fixed and all atoms free. Forms were relaxed from many starts and joined by climbing-image elastic bands, in r²SCAN at 420 eV, in 64 sites with 2×2×2 k-points. The search then went on from its low forms and hops in 128 sites with one mean-value k-point. In all it took 42 relaxations and 16 bands in r²SCAN. r²SCAN's barrier is from single points on the deciding structures, at 520 eV with 2×2×2 k-points. Those runs were made earlier, and aren't among the times below.", "known_error": "It missed 10 loosely measured barriers of interstitials, most in nitrides, by 0.43 eV on average (at worst 1.15 too low).", "barrier_eV": 0.92}, {"method": "HSE06", "program": "dft", "how": "r²SCAN's value, plus the change from r²SCAN to HSE06 in self-consistent single points, in 64 sites at 520 eV with 2×2×2 k-points.", "known_error": "With its own structures it did about as well as r²SCAN on those.", "barrier_eV": 0.86}, {"method": "RPA+ on r²SCAN's orbitals", "program": "dft", "how": "r²SCAN's value, plus the change from r²SCAN to exact exchange with random-phase correlation and a local short-range correction, evaluated once on r²SCAN's orbitals. That is for the whole cell of 64 sites at 500 eV, without the cores' correlation, at the one k-point (½, ½, 0).", "known_error": "It wasn't checked on this sort of defect, and was no nearer than r²SCAN to other guests' measured barriers. Another k-point moved its change by up to 0.24 eV in a test with a small gap, and by 0.03 or less in four others.", "barrier_eV": 0.87, "each_run_with_its_scf": ["75.9 minutes on 32 vCPUs, with 42 GiB", "73.7 minutes on 32 vCPUs, with 42 GiB"]}, {"method": "RPA+ on HSE06's orbitals", "program": "dft", "how": "HSE06's value, plus the change from HSE06 to exact exchange with random-phase correlation and a local short-range correction, evaluated once on HSE06's orbitals. That is for the whole cell of 64 sites at 500 eV, without the cores' correlation, at the one k-point (½, ½, 0).", "known_error": "It wasn't checked on this sort of defect, and was no nearer than r²SCAN to other guests' measured barriers. Other k-points moved its change by up to 0.05 eV in five hops in Si and Ge.", "barrier_eV": 0.88, "each_run_with_its_scf": ["104.0 minutes on 60 vCPUs, with 51 GiB", "113.4 minutes on 60 vCPUs, with 51 GiB"]}, {"method": "CCSD(T) embedded in RPA+", "program": "dft", "how": "The value in RPA+ on HSE06's orbitals, plus the change when coupled cluster with singles, doubles and perturbative triples replaces it for a region around the defect, in the same cell and at the same k-point. It keeps about 8 to 11 virtual natural orbitals for each occupied one, with an MP2 correction for more. The rest of the crystal stays in RPA+.", "known_error": "It wasn't checked on this sort of defect, and was no nearer than r²SCAN to other guests' measured barriers. A larger region or more virtual orbitals moved it by up to 0.03 eV in five simple closed-shell hops.", "why_null": "It wasn't run, since a region of whole shells, with all the nearest neighbours of the atoms that change, would have over about 48 occupied orbitals, the limit that was set for these machines' memory.", "barrier_eV": null}], "structures": {"about": "r²SCAN's places in the smaller cell, in Å, of the atoms near the change, at the minimum and then at the saddle, where like atoms are paired by nearness. The saddle needn't lie beside the minimum, so the arrows needn't show a single hop, and an atom's periodic image may be nearer to the guest than the place that is shown.", "unit_cell_ang": [[6.557, 0.0, 0.0], [0.0, 6.557, 0.0], [0.0, 0.0, 6.557]], "supercell_ang": [[0.0, 0.0, 13.115], [13.115, 0.0, 0.0], [0.0, 13.115, 0.0]], "atoms": ["Ar 0.00 0.00 0.00 → -1.33 -1.94 0.27", "Cd -1.73 -1.73 -1.73 → -2.38 -0.89 -2.16", "Te 0.00 -3.36 0.00 → 0.92 -4.19 0.82", "Cd 1.65 -4.93 -1.65 → 1.70 -4.97 -1.70", "Te -3.34 -3.34 -3.34 → -3.29 -3.28 -3.25", "Te 0.00 0.00 -3.36 → 0.01 0.01 -3.25", "Te -3.36 0.00 0.00 → -3.65 0.37 -0.02", "Cd -1.64 -4.95 1.65 → -1.56 -5.06 1.76", "Cd 1.74 -1.73 1.72 → 1.79 -1.72 1.76", "Cd -1.73 1.72 1.74 → -1.67 1.69 1.60", "Cd 1.73 1.74 -1.73 → 1.63 1.68 -1.57"]}, "run_times": ["r²SCAN single point, in the DFT code, 2 runs (65 atoms): 63 to 70 s each on 16 vCPUs (AMD EPYC).", "HSE06 single point, in the DFT code, 2 runs (65 atoms): 372 to 386 s each on 16 vCPUs (AMD EPYC).", "RPA+ single point on r²SCAN's orbitals, in the DFT code, 2 runs (65 atoms): 4,422 to 4,553 s each on 32 vCPUs (AMD EPYC).", "RPA+ single point on HSE06's orbitals, in the DFT code, 2 runs (65 atoms): 6,244 to 6,804 s each on 60 vCPUs (Intel Xeon)."]}